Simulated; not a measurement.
{"formula": "SrYAuSi3", "space_group": "Fmmm", "property": "relaxed structure and formation energy", "method": {"name": "r²SCAN", "program": "our DFT code", "known_error": "On alloys and other crystals with few anions or none in our tests, it missed measured formation enthalpies by 0.05 eV per atom and volumes by 1.5% on average. Its competing phases and elements may have used any of our builds. Put on one zero, their energies agreed within 0.13 meV per atom in nine of ten, but about one magnetic run in fifty ended in another state."}, "notes": ["A learned potential took the relaxation's first steps, and DFT finished it. No distortion of lower symmetry was looked for, except any that an order of spins or orbitals brings, so the crystal may be unstable against one.", "The values with spin–orbit coupling rest on a further run, with no atom moved. All the others leave it out. In our tests on six compounds, our DFT code and VASP differed by 0.01 eV per atom on average in the coupling's effect on the formation energy.", "The hull is built from a list of measured and predicted phases of these elements, in the same method. Most of those were relaxed by a learned potential and then loosely by DFT, which in a few left the potential's cell as it was.", "In our tests the cohesive energies of 22 transition metals missed by 0.4 eV per atom on average, and a compound carries its elements' errors in proportion.", "The states at the Fermi level are averaged over about 0.1 eV.", "A label such as Si1 counts that element's sites, in the structure's order.", "Our list of phases has no other structure of this formula, so none was compared."], "structure": {"cell": {"a": 8.254, "b": 8.782, "c": 14.291}, "sites": [["Sr", "8h", 0, 0.2493, 0], ["Y", "8f", 0.25, 0.25, 0.25], ["Au", "8i", 0, 0, 0.3311], ["Si", "8i", 0, 0, 0.1651], ["Si", "16n", 0.2464, 0, 0.0843]], "relaxed_in": "r²SCAN", "before_relaxation": {"source": "a calculated one from the Open Quantum Materials Database", "space_group": "Fmmm", "cell": {"a": 8.32, "b": 8.717, "c": 14.367}, "sites": [["Sr", "8h", 0, 0.2484, 0], ["Y", "8f", 0.25, 0.25, 0.25], ["Au", "8i", 0, 0, 0.3317], ["Si", "8i", 0, 0, 0.1649], ["Si", "16n", 0.2457, 0, 0.0841]]}}, "values": {"formation_energy_eV_per_atom": -0.719, "energy_above_hull_meV_per_atom": 50, "cohesive_energy_eV_per_atom": 4.61, "band_gap_eV": 0.0, "states_at_fermi_level_per_eV_per_atom": 0.37, "unenhanced_sommerfeld_coefficient_mJ_per_K2_per_mol_of_atoms": 0.87, "density_g_per_cm3": 5.87, "volume_Å3_per_atom": 21.58, "magnetic_order": "none", "formation_energy_with_spin_orbit_eV_per_atom": -0.735, "band_gap_with_spin_orbit_eV": 0.0, "states_at_fermi_level_with_spin_orbit_per_eV_per_atom": 0.37, "dimensions_of_bonding": 3, "is_polar": false, "nearest_neighbours_Å": {"Si–Si": 2.34, "Au–Si": 2.37, "Sr–Si": 3.22, "Y–Au": 3.23}, "neighbours": {"Sr": "10 Si (6 at 3.22 and 4 at 3.27 Å) and 2 Au at 3.27 Å", "Y": "4 Au at 3.23 Å and 8 Si (4 at 3.23 and 4 at 3.25 Å)", "Au": "3 Si (1 at 2.37 and 2 at 2.42 Å), 4 Y at 3.23 Å and 2 Sr at 3.27 Å", "Si1": "2 Si at 2.34 Å, 1 Au at 2.37 Å, 2 Sr at 3.22 Å and 4 Y at 3.25 Å", "Si2": "2 Si at 2.34 and 2.41 Å, 1 Au at 2.42 Å, 4 Sr (2 at 3.22 and 2 at 3.27 Å) and 2 Y at 3.23 Å"}, "lowest_mixture_of_other_formulas": [{"formula": "Sr2AuSi3", "space_group": "Fmmm", "share_of_atoms": 0.5, "formation_energy_eV_per_atom": -0.692, "structure_is_from": "OQMD"}, {"formula": "Y2AuSi3", "space_group": "Fmmm", "share_of_atoms": 0.5, "formation_energy_eV_per_atom": -0.846, "structure_is_from": "OQMD"}], "energy_above_that_mixture_meV_per_atom": 50}, "notes_on_the_results": {"notes": ["The formation energy is relative to fcc Sr (ferromagnetic in r²SCAN, unlike the real metal; the moments lower that metal by about 8 meV per Sr atom), hcp Y (ferromagnetic in r²SCAN, unlike the real metal; the moments lower that metal by about 40 meV per Y atom), fcc Au and diamond Si.", "No lower state came from starting with parallel or opposed spins."]}, "run_times": {"relaxation_and_ground_state": ["The learned potential PET-MAD, first guess at the structure, which DFT may not use (12 atoms): 11 s on 4 vCPUs (AMD EPYC).", "Our DFT code, r²SCAN single point, 7 runs (12 atoms): from 12 s (36 k-points, spin-polarised) to 35 s (147 k-points, spin-polarised, light settings) on 4 vCPUs (Intel Xeon), summing to 2.4 min.", "Our DFT code, r²SCAN single point, 5 runs: from 8 s to 27 s (both of those: 24 atoms, 72 k-points, spin-polarised, light settings) on 16 vCPUs, summing to 81 s.", "Our DFT code, r²SCAN relaxation (12 atoms, 144 k-points, 5 steps): 6 s on 16 vCPUs (AMD EPYC).", "Our DFT code, r²SCAN single point with band energies (12 atoms, 192 k-points, bands at 160 k-points): 16 s on 16 vCPUs (Intel Xeon).", "Our DFT code, r²SCAN single point with density of states (12 atoms, 75 k-points, 600-point k-mesh for the density of states): 13 s on 16 vCPUs (Intel Xeon).", "Our DFT code, r²SCAN+SOC single point with density of states (12 atoms, 75 k-points, 600-point k-mesh for the density of states): 48 s on 16 vCPUs (Intel Xeon).", "Together these used 54 vCPU-minutes."]}}